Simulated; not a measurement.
{"formula": "Ba4Hf3O10", "space_group": "I4/mmm", "property": "point defect", "of": {"defect": "K on Ba's site", "site": ["Ba", "4e", 0, 0, 0.2963]}, "method": {"name": "DD-RSH-CAM supercell at one k-point, with the atoms held where r²SCAN left them after a search in PBEsol, and corrected for its size", "program": "VASP 6.6.1, with our DFT code for the band gap and the permittivities, and pydefect 0.10.1 for the correction", "known_error": "Four deep acceptors' levels were 0.4 to 1.2 eV deeper than measured."}, "notes": ["Charges from +1 to −1 were calculated, in a supercell of 85 atoms whose images lie 9.3 Å apart. There, at one mean-value k-point, away from Γ, VASP relaxed nine defect structures with PBEsol, and then, with r²SCAN, the best at each charge that the defect held. A relaxation stops, often at its first step in the second functional, once it is predicted to gain under 4 meV more in the first or 8 meV in the second, and that gain is counted. One that runs out of steps may have up to 50 meV left. The size correction (after Kumagai and Oba) uses a static permittivity of 24 to 35 by axis. Of two sites it is on the one that is lowest at a charge of −1, by 0.27 eV in PBEsol. Its other charges were started only there, and on another site its levels may differ.", "This K has no valence electron left to give once the defect's charge is −1, so at +1 the further holes are on the host's atoms, some of which may have formed a new bond. Only the nearest neighbours are listed, so longer bonds may be left out.", "The remaining notes are on the crystal's structure and ground state.", "The gap in r²SCAN is typically 20 to 30% too narrow, by our tests."], "caution": "Some of these results are doubtful; see the notes after them.", "values": {"host_band_gap_eV": 6.43, "stable_charges": [1, 0, -1], "transition_levels": [{"charges": "+1/0", "above_valence_band_eV": 1.35, "below_conduction_band_eV": 5.08}, {"charges": "0/-1", "above_valence_band_eV": 1.54, "below_conduction_band_eV": 4.89}]}, "structure": {"cell": {"a": 4.175, "c": 30.163}, "sites": [["Ba", "4e", 0, 0, 0.2963], ["Ba", "4e", 0, 0, 0.4312], ["Hf", "2a", 0, 0, 0], ["Hf", "4e", 0, 0, 0.1394], ["O", "4c", 0, 0.5, 0], ["O", "4e", 0, 0, 0.0693], ["O", "4e", 0, 0, 0.2082], ["O", "8g", 0, 0.5, 0.1386]], "relaxed_in": "r²SCAN", "starting_structure": "a calculated one from the Alexandria database"}, "ground_state": {"method": "r²SCAN", "program": "our DFT code", "energy_above_hull_meV_per_atom": 0, "magnetic_order": "none"}, "notes_on_the_results": {"notes": ["VASP then ran DD-RSH-CAM on three of the defect's structures and on the perfect cell, with the atoms held. Those are the states that were stable in r²SCAN or might become so, and the hybrid hasn't tested any other charge. The valence-band top is the perfect cell's highest level, moved by r²SCAN's step from its k-point to the true top, and the gap of 6.4 eV is DD-RSH-CAM's by our DFT code. These values leave out spin–orbit coupling, which narrows the ground state's gap by 0.04 eV. DD-RSH-CAM's share of exact exchange falls from 100% at short range to 24% at long range, which is the inverse of the crystal's electronic permittivity, and is half way between at 0.3 Å. Where a band edge is made of d levels whose shell isn't full, DD-RSH-CAM's gap can be far too wide: by 1 to 3 eV in the monoxides from MnO to NiO (Liu et al., 2020, J. Phys.: Condens. Matter 32, 015502). In our tests it is 0.7 eV too wide in TiO₂, whose shell is empty, and in LiCoO₂, whose cobalt has no moment, it is 6.5 eV where HSE06 gives 4.2.", "As the Fermi level rises through the gap, the defect's charge goes from +1 to 0, then −1. (+1/0) lies 1.35 eV above the valence-band top and 5.08 eV below the conduction-band bottom. (0/−1) lies 1.54 eV above the valence-band top and 4.89 eV below the conduction-band bottom.", "Counting from the valence-band top, the study from r²SCAN's energies, in HSE06's gap of 5.2 eV, has (+1/0) unsettled at 0.14 eV; (0/−1) at 0.70 eV. That puts (0/−1) 4.49 eV below HSE06's conduction-band bottom. That study's energy at a charge of 0 isn't plain r²SCAN's, whose self-interaction tends to spread a carrier. The trapped hole's energy is taken from its orbital, as calculated in the same structure without that carrier.", "At a charge of −1, it has 9 O at 2.71 to 3.09 Å, where Ba had 9 O at 2.66 to 2.96 Å. At a charge of 0, with one unpaired electron and 83% of the atoms' spin on one O, it has 9 O at 2.74 to 3.08 Å, where Ba had 9 O at 2.66 to 2.96 Å. At a charge of +1, it has 9 O at 2.83 to 3.33 Å, where Ba had 9 O at 2.66 to 2.96 Å, and one O atom has moved 1.1 Å off its site.", "At a charge of +1, DD-RSH-CAM leaves a force of 1.2 eV/Å, net of any in the perfect cell, on an atom, so that state might gain up to some tenths of an eV by relaxing. With self-interaction taken out, the study in r²SCAN traps a hole 0.70 eV from the valence-band top, at a charge of 0. Methods can differ by half an eV or more on such a carrier, even on one structure.", "The charge 0 is stable by only 0.09 eV, which is within this method's error, so it may not be stable at all. In the study in r²SCAN, the last hole at a charge of +1 is bound hardly more deeply, if at all, than one that traps itself in the perfect crystal, which gains 0.47 eV with its self-interaction avoided. So it may belong or pass to the host, and that charge may not be stable."]}, "run_times": {"this_property": ["Our DFT code, r²SCAN DFPT permittivity and Born charges with their ground state (17 atoms, 49 k-points, further k-points of its own for the field's response): 30 s on 16 vCPUs (Intel Xeon).", "Our DFT code, RPA@r²SCAN dielectric matrix at one q-point with its ground state (17 atoms, 9 k-points, 1,097 empty bands, 150 eV screening cutoff): 41 s on 16 vCPUs (AMD EPYC).", "Our DFT code, DD-RSH-CAM single point (17 atoms, 25 k-points): 45 s on 16 vCPUs (AMD EPYC).", "Our DFT code, DD-RSH-CAM's screened stand-in single point with band energies (17 atoms, 25 k-points, bands at 3 k-points): 94 s on 16 vCPUs (AMD EPYC).", "Our DFT code, r²SCAN single point (17 atoms, 49 k-points): 12 s on 4 vCPUs (AMD EPYC).", "Our DFT code, HSE06 single point with band energies (17 atoms, 25 k-points, bands at 3 k-points): 51 s on 16 vCPUs (AMD EPYC).", "Our DFT code, r²SCAN single point with band energies (17 atoms, 81 k-points, bands at 4 k-points): 15 s on 4 vCPUs (AMD EPYC).", "Our DFT code, r²SCAN DFPT Γ-point phonons, permittivity and Born charges with their ground state (17 atoms, 49 k-points, further k-points of its own for the field's response): 48 s on 16 vCPUs (AMD EPYC).", "pydefect, finite-size charge corrections, 18 runs: 2 to 5 s each on 4 vCPUs (AMD EPYC), summing to 54 s.", "Its runs, timed or not, include those on the perfect crystal, and the semilocal search for the defect's structures."]}}